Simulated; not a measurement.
{"formula": "Ti3NiPd3As4", "space_group": "Pm", "property": "Bader charges", "method": {"name": "r²SCAN, with Bader's analysis of the density", "program": "our DFT code", "known_error": "In our tests on over 100 crystals, our DFT code's and VASP's mean charges of an element differed by 0.01 e in the median, and by about 0.3 e at most, in perchlorates, where our DFT code's match a calculation with all the electrons."}, "notes": ["Sites are numbered by element in the order of the structure's list, and are given only where an element's atoms differ by 0.05 e or more.", "A Bader charge is not an oxidation state: in a salt it's usually smaller, and in an alloy it also counts how the atoms share the space.", "Our own script averages the atoms' charges, and gives any maximum of the density on a bond between two like atoms of a non-metal or metalloid to those atoms.", "Electrons between the atoms, as in an electride, count as an atom's unless the density has a maximum there."], "structure": {"cell": {"a": 6.367, "b": 3.784, "c": 7.365, "beta": 90.36}, "sites": [["Ti", "1a", 0, 0, 0], ["Ti", "1a", 0.4912, 0, 0.1345], ["Ti", "1b", 0.5707, 0.5, 0.513], ["Ni", "1a", 0.4041, 0, 0.7653], ["Pd", "1a", 0.9002, 0, 0.3866], ["Pd", "1b", 0.1924, 0.5, 0.252], ["Pd", "1b", 0.658, 0.5, 0.883], ["As", "1a", 0.2999, 0, 0.4595], ["As", "1a", 0.8026, 0, 0.7026], ["As", "1b", 0.2596, 0.5, 0.9131], ["As", "1b", 0.7744, 0.5, 0.1986]], "relaxed_in": "r²SCAN", "starting_structure": "a calculated one from the Open Quantum Materials Database"}, "values": {"mean_charges_e": {"Ti": 1.47, "Ni": -0.07, "Pd": -0.49, "As": -0.72}, "charges_of_unlike_sites_e": {"Pd1": -0.35, "Pd2": -0.54, "Pd3": -0.58, "As1": -0.74, "As2": -0.53, "As3": -0.73, "As4": -0.88}, "mean_basin_volumes_Å3": {"Ti": 10.5, "Ni": 12.7, "Pd": 17.6, "As": 20.2}}, "ground_state": {"method": "r²SCAN", "program": "our DFT code", "energy_above_hull_meV_per_atom": 15, "magnetic_order": "none"}, "run_times": {"this_property": ["Our DFT code, r²SCAN single point with Bader charges (11 atoms, 480 k-points): 45 s on 16 vCPUs (Intel Xeon)."]}}